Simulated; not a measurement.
{"formula": "Ca2Mg2GeSi", "space_group": "P4mm", "property": "relaxed structure and formation energy", "method": {"name": "r²SCAN", "program": "dft", "known_error": "On alloys and other crystals with few anions or none in our tests, it missed measured formation enthalpies by 0.05 eV per atom and volumes by 1.5% on average. Its competing phases and elements may have used one too. Put on one zero, their energies agreed within 0.13 meV per atom in nine of ten, but about one magnetic run in fifty ended in another state."}, "notes": ["A learned potential took the relaxation's first steps, and DFT finished it. No distortion of lower symmetry was looked for, except any that an order of spins or orbitals brings, so the crystal may be unstable against one.", "The hull is built from a list of measured and predicted phases of these elements, in the same method. Most of those were relaxed by a learned potential and then loosely by DFT, which in a few left the potential's cell as it was.", "A label such as Ca1 counts that element's sites, in the structure's order.", "Our list of phases has no other structure of this formula, so none was compared."], "caution": "Some of these results are doubtful; see the notes after them.", "values": {"formation_energy_eV_per_atom": -0.558, "energy_above_hull_meV_per_atom": 24, "cohesive_energy_eV_per_atom": 3.25, "band_gap_eV": 0.29, "gap_is_direct": false, "least_direct_gap_eV": 0.32, "density_g_per_cm3": 2.71, "volume_Å3_per_atom": 23.44, "magnetic_order": "none", "dimensions_of_bonding": 3, "is_polar": true, "nearest_neighbours_Å": {"Mg–Si": 2.76, "Mg–Ge": 2.78, "Ca–Ge": 3.07, "Ca–Si": 3.09}, "neighbours": {"Ca1": "1 Ge at 3.07 Å, 4 Si at 3.22 Å, 4 Mg at 3.34 Å and 4 Ca at 3.83 Å", "Ca2": "1 Si at 3.09 Å, 4 Ge at 3.21 Å, 4 Mg at 3.35 Å and 4 Ca at 3.83 Å", "Mg": "2 Si at 2.76 Å, 2 Ge at 2.78 Å, 4 Mg at 3.10 Å and 4 Ca (2 at 3.34 and 2 at 3.35 Å)", "Ge": "4 Mg at 2.78 Å and 5 Ca (1 at 3.07 and 4 at 3.21 Å)", "Si": "4 Mg at 2.76 Å and 5 Ca (1 at 3.09 and 4 at 3.22 Å)"}, "lowest_mixture_of_other_formulas": [{"formula": "CaMgGe", "space_group": "Pnma", "share_of_atoms": 0.5, "formation_energy_eV_per_atom": -0.661, "structure_is_from": "the Materials Project"}, {"formula": "CaMgSi", "space_group": "Pnma", "share_of_atoms": 0.5, "formation_energy_eV_per_atom": -0.503, "structure_is_from": "the Materials Project"}], "energy_above_that_mixture_meV_per_atom": 24}, "structure": {"cell": {"a": 4.391, "c": 7.295}, "sites": [["Ca", "1a", 0, 0, 0], ["Ca", "1b", 0.5, 0.5, 0.3086], ["Mg", "2c", 0.5, 0, 0.6554], ["Ge", "1a", 0, 0, 0.4214], ["Si", "1b", 0.5, 0.5, 0.8853]], "relaxed_in": "r²SCAN", "before_relaxation": {"source": "a calculated one from the Open Quantum Materials Database", "space_group": "P4mm", "cell": {"a": 4.393, "c": 7.337}, "sites": [["Ca", "1a", 0, 0, 0], ["Ca", "1b", 0.5, 0.5, 0.3115], ["Mg", "2c", 0.5, 0, 0.658], ["Ge", "1a", 0, 0, 0.4211], ["Si", "1b", 0.5, 0.5, 0.8891]]}}, "notes_on_the_results": {"notes": ["With a gap as narrow as this crystal's, r²SCAN can put the wrong valley lowest, as it does in Ge.", "The formation energy is relative to fcc Ca, hcp Mg, diamond Ge and diamond Si.", "No moments survive from a start with parallel spins.", "The band gap is indirect, from Z to Γ. The least direct gap lies at Γ.", "In r²SCAN, a gap as narrow as this crystal's is often half the real one, or less."]}, "run_times": {"relaxation_and_ground_state": ["The learned potential PET-MAD, first guess at the structure, which DFT may not use (6 atoms): 10 s on 4 vCPUs (Intel Xeon).", "r²SCAN single point, 4 runs (6 atoms): from 6 s (96 k-points, light settings) to 12 s (64 k-points, spin-polarised) on 4 vCPUs (AMD EPYC), summing to 36 s.", "r²SCAN relaxation (6 atoms, 128 k-points, 5 steps): 11 s on 4 vCPUs (AMD EPYC).", "r²SCAN single point with band energies, 6 runs (6 atoms, 150 k-points): from 7 s (bands at 6 k-points) to 16 s (bands at 98 k-points) on 4 vCPUs (AMD EPYC), summing to 61 s.", "Together these used 7.9 vCPU-minutes."]}}